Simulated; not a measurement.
{"formula": "BiSbTe3", "space_group": "P2/m", "property": "point defect", "of": {"defect": "Sb vacancy"}, "method": {"name": "HSE06 supercell at one k-point, with the atoms relaxed from where r²SCAN+rVV10 left them after a search in PBEsol, and corrected for its size, with r²SCAN+rVV10's changes of energy in a larger supercell of 100 atoms", "program": "VASP 6.6.1, with our DFT code for the band gap and the permittivities, and pydefect 0.10.1 for the correction", "known_error": "This sort of defect wasn't checked systematically, but donors' levels deeper than 0.1 eV were 0.3 eV from measured ones on average, and anion vacancies' 0.5 eV; those tests had no larger supercell and no relaxation in the hybrid."}, "notes": ["At a charge of −1 or above, the vacancy's holes can bond the anions around it in many ways. So further starting structures brought those anions together, or moved one towards the empty site. The most promising new structures, if any, were also relaxed in r²SCAN+rVV10, and count where it finds them clearly lower. A still lower one isn't ruled out.", "The remaining notes are on the crystal's structure and ground state.", "The ground state's two gaps alone don't show whether spin–orbit coupling has inverted the bands.", "Without spin–orbit coupling, the gap in r²SCAN+rVV10 of a compound of Pb, Bi or Po can be far wider than the real one, as it is in PbTe and Bi₂Te₃.", "With spin–orbit coupling a gap in r²SCAN+rVV10 is usually too narrow, unless the bands are inverted, so it needn't be nearer the real one than the gap without."], "caution": "Some of these results are doubtful; see the notes after them.", "structure": {"cell": {"a": 7.521, "b": 4.338, "c": 10.715, "beta": 103.49}, "sites": [["Bi", "2m", 0.3964, 0, 0.1946], ["Sb", "2n", 0.1015, 0.5, 0.8087], ["Te", "1a", 0, 0, 0], ["Te", "1e", 0.5, 0.5, 0], ["Te", "2m", 0.207, 0, 0.6467], ["Te", "2n", 0.2762, 0.5, 0.3593]], "relaxed_in": "r²SCAN+rVV10", "starting_structure": "an ordered model of a disordered alloy, made by putting other elements into a structure from the Materials Project or the Crystallography Open Database and relaxing it with the learned potential PET-OMat"}, "values": {"host_band_gap_eV": 0.64, "stable_charges": [1, -3], "transition_levels": [{"charges": "+1/-3", "above_valence_band_eV": 0.17, "below_conduction_band_eV": 0.48}]}, "ground_state": {"method": "r²SCAN+rVV10", "program": "our DFT code", "energy_above_hull_meV_per_atom": 0, "magnetic_order": "none"}, "notes_on_the_results": {"notes": ["Charges from +1 to −3 were calculated, in a supercell of 50 atoms whose images lie 11.5 Å apart. There, at one mean-value k-point, away from Γ, VASP relaxed 32 defect structures with PBEsol, and then, with r²SCAN+rVV10, the best at each charge that the defect held. A relaxation stops, often at its first step in the second functional, once it is predicted to gain under 4 meV more in the first or 8 meV in the second, and that gain is counted. One that runs out of steps may have up to 50 meV left. The size correction (after Kumagai and Oba) uses a static permittivity of 23 to 154 by axis, from our DFT code's perturbation theory with r²SCAN. That functional gives this crystal a direct gap of only 0.49 eV, so the permittivity is a rough one, from a coarse k-mesh that avoids the points of high symmetry.", "VASP then relaxed the perfect cell and four of the defect's structures in HSE06, on the same lattice but without dispersion forces. The perfect cell's atoms moved by up to 0.06 Å, which gained 0.09 eV, and the defect's structures were given the same moves beforehand. The valence-band top is the perfect cell's highest level, moved by r²SCAN's step from its k-point to the true top. The gap of 0.64 eV is HSE06's by our DFT code on r²SCAN's structure, plus the 0.01 eV by which relaxing widened it at the cell's k-point. These values leave out spin–orbit coupling, which narrows the ground state's gap by 0.37 eV.", "A hybrid can put a charge's structures and spins in another order than r²SCAN+rVV10 does, and tends to favour bonds between anions. So any other one that r²SCAN+rVV10 had relaxed was to be repeated too, if by r²SCAN+rVV10's differences of energy it would come within 0.5 eV of being stable in HSE06, or within 0.8 eV where it has more such bonds than r²SCAN+rVV10's choice. None came so near. These states were compared only in the first supercell.", "With r²SCAN+rVV10, VASP also relaxed the states that are stable or nearly so in a larger supercell, of 100 atoms whose images lie 15.1 Å apart, and corrected them likewise. That changed their energies by +0.14 eV at +1, −0.03 eV at 0, +0.19 eV at −1 and +0.18 eV at −3. HSE06 wasn't run in that cell, and its energies at those charges are given the same changes.", "As the Fermi level rises through the gap, the defect's charge goes from +1 to −3. (+1/−3) lies 0.17 eV above the valence-band top and 0.48 eV below the conduction-band bottom. It takes more than one electron at once (negative U), and there the charge 0 lies 0.48 eV higher by a hydrogen-like estimate, −1 lies 0.32 eV higher by a hydrogen-like estimate and −2 lies 0.16 eV higher by a hydrogen-like estimate.", "Counting from the valence-band top, the study from r²SCAN+rVV10's energies, in HSE06's gap of 0.63 eV on r²SCAN's structure, has (+1/−3) at 0.05 eV.", "At a charge of −3, its 6 nearest Te (at first 2.95 to 3.19 Å away) move about 0.1 Å outwards. At a charge of +1, one Te atom nearby moves 2.8 Å, into the empty site, and then has 4 Te at 2.82 to 3.30 Å.", "At a charge of −1 it can rearrange, but the best such structure that was found misses being stable by 0.53 eV where it comes nearest: its 6 nearest Te (at first 2.95 to 3.19 Å away) move by up to 0.2 Å outwards and 0.7 Å inwards, and two Te have formed a bond of 2.76 Å.", "The defect's own relaxation in HSE06 gained 0.05 eV at +1, 0.06 eV at 0, 0.10 eV at −1 and 0.05 eV at −3.", "At a charge of +1 it has in effect become Te on Sb's site beside a vacancy of Te. No barrier to that change was calculated, so a plain vacancy may persist, with other levels. Only the nearest neighbours are listed, so longer bonds may be left out."]}, "run_times": {"this_property": ["Our DFT code, r²SCAN single point, 2 runs (10 atoms): 9 s (30 k-points) and 19 s (120 k-points) on 4 vCPUs (AMD EPYC).", "Our DFT code, r²SCAN single point with band energies (10 atoms, 72 k-points, bands at 124 k-points): 15 s on 16 vCPUs (AMD EPYC).", "Our DFT code, r²SCAN single point with band energies, 3 runs (10 atoms): from 14 s (70 k-points, bands at 4 k-points) to 20 s (72 k-points, bands at 33 k-points) on 4 vCPUs (AMD EPYC), summing to 49 s.", "Our DFT code, HSE06 single point with band energies (10 atoms, 50 k-points, bands at 7 k-points): 4.8 min on 16 vCPUs (AMD EPYC).", "Our DFT code, r²SCAN DFPT permittivity and Born charges with their ground state (10 atoms, 30 k-points): 2.0 min on 16 vCPUs (AMD EPYC).", "Our DFT code, r²SCAN DFPT Γ-point phonons with their ground state (10 atoms, 30 k-points): 6.3 min on 16 vCPUs (AMD EPYC).", "pydefect, finite-size charge corrections, 41 runs: 2 to 4 s each on 4 vCPUs, summing to 1.8 min.", "Its runs, timed or not, include those on the perfect crystal, and the semilocal search for the defect's structures."]}}